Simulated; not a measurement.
{"series": "Reductive elimination of H–X from GaH2X, in the gas", "what_changes": "the ligand X", "about": "These values are gathered from the members' own records, and the series may have further members that aren't given here. A pair of members is compared in the methods that have both. The methods disagree on it if two put it in opposite orders, each by more than any stated margin, and it's otherwise too close to tell if one is within that margin. Signs are counted likewise. A percentage is null where the mean size is within the margin. Agreement between methods doesn't show that they're right.", "quantities": [{"quantity": "the reaction's enthalpy at 298 K, in kJ/mol", "methods_and_checks": ["Single points, in Gaussian bases, on PBE0-D3(BJ) structures, with shared vibrational and spin–orbit terms. CCSD(T) is in a triple-zeta basis, with MP2's correction to quadruple zeta. A member may never have been made. The check that follows covers only the members that are marked as within it. On 16 measured enthalpies of reductive elimination (of H2, CH4, SiH4 or a halogen, mostly from groups 13 and 14), ωB97M-V is off by a mean of 11 kJ/mol (3.7%), and passes the marks that were set beforehand."], "members": [{"member": "GaH3 (X = H)", "ωB97M-V": 69.0, "PBE0-D3(BJ)": 77.3, "r²SCAN-D4": 84.5, "ωB97M(2)": 74.2, "CCSD(T)": 64.3}, {"member": "GaH2Me (X = Me)", "ωB97M-V": 42.4, "PBE0-D3(BJ)": 50.7, "r²SCAN-D4": 60.1, "ωB97M(2)": 48.2, "CCSD(T)": 41.4}, {"member": "GaH2Et (X = Et)", "ωB97M-V": 37.4, "PBE0-D3(BJ)": 45.8, "r²SCAN-D4": 55.7, "ωB97M(2)": 43.4, "CCSD(T)": 37.3}, {"member": "GaH2(nPr) (X = nPr, propyl)", "ωB97M-V": 40.1, "PBE0-D3(BJ)": 48.4, "r²SCAN-D4": 58.3, "ωB97M(2)": 46.2, "CCSD(T)": 40.5}, {"member": "GaH2(iPr) (X = iPr, isopropyl)", "ωB97M-V": 30.7, "PBE0-D3(BJ)": 39.1, "r²SCAN-D4": 49.2, "ωB97M(2)": 37.1, "CCSD(T)": 31.7}, {"member": "GaH2(iBu) (X = iBu, isobutyl)", "ωB97M-V": 40.5, "PBE0-D3(BJ)": 48.8, "r²SCAN-D4": 58.2, "ωB97M(2)": 46.5, "CCSD(T)": 41.0}, {"member": "GaH2(tBu) (X = tBu, tert-butyl)", "ωB97M-V": 27.6, "PBE0-D3(BJ)": 36.1, "r²SCAN-D4": 46.7, "ωB97M(2)": 34.4, "CCSD(T)": 29.4}, {"member": "GaH2(CF3) (X = CF3, trifluoromethyl)", "ωB97M-V": 30.9, "PBE0-D3(BJ)": 34.2, "r²SCAN-D4": 49.4, "ωB97M(2)": 34.1, "CCSD(T)": 23.5}, {"member": "GaH2(vinyl) (X = vinyl, vinyl)", "ωB97M-V": 55.4, "PBE0-D3(BJ)": 64.1, "r²SCAN-D4": 75.2, "ωB97M(2)": 63.1, "CCSD(T)": 55.5}, {"member": "GaH2Ph (X = Ph)", "ωB97M-V": 54.7, "PBE0-D3(BJ)": 63.8, "r²SCAN-D4": 74.7, "ωB97M(2)": 64.6, "CCSD(T)": 58.2}, {"member": "GaH2(SiH3) (X = SiH3, silyl)", "ωB97M-V": 65.4, "PBE0-D3(BJ)": 83.2, "r²SCAN-D4": 89.5, "ωB97M(2)": 70.3, "CCSD(T)": 64.5}, {"member": "GaH2(SiMe3) (X = SiMe3, trimethylsilyl)", "ωB97M-V": 53.8, "PBE0-D3(BJ)": 71.3, "r²SCAN-D4": 76.9, "ωB97M(2)": 59.7, "CCSD(T)": 54.9}, {"member": "GaH2F (X = F)", "ωB97M-V": 152.8, "PBE0-D3(BJ)": 156.4, "r²SCAN-D4": 177.9, "ωB97M(2)": 160.5, "CCSD(T)": 147.7}, {"member": "GaH2Cl (X = Cl)", "ωB97M-V": 177.5, "PBE0-D3(BJ)": 186.4, "r²SCAN-D4": 200.8, "ωB97M(2)": 184.1, "CCSD(T)": 175.2}, {"member": "GaH2Br (X = Br)", "ωB97M-V": 186.4, "PBE0-D3(BJ)": 197.4, "r²SCAN-D4": 210.0, "ωB97M(2)": 195.4, "CCSD(T)": 185.7}, {"member": "GaH2I (X = I)", "ωB97M-V": 185.6, "PBE0-D3(BJ)": 198.9, "r²SCAN-D4": 209.8, "ωB97M(2)": 195.8, "CCSD(T)": 185.9}, {"member": "GaH2(NCO) (X = NCO, isocyanato)", "ωB97M-V": 142.1, "PBE0-D3(BJ)": 148.9, "r²SCAN-D4": 162.5, "ωB97M(2)": 152.1, "CCSD(T)": 144.8}, {"member": "GaH2(NH2) (X = NH2, amido)", "ωB97M-V": 107.4, "PBE0-D3(BJ)": 114.1, "r²SCAN-D4": 130.2, "ωB97M(2)": 116.8, "CCSD(T)": 109.8}, {"member": "GaH2(NHMe) (X = NHMe, methylamido)", "ωB97M-V": 110.0, "PBE0-D3(BJ)": 117.8, "r²SCAN-D4": 135.0, "ωB97M(2)": 120.8, "CCSD(T)": 114.6}, {"member": "GaH2(NHtBu) (X = NHtBu, tert-butylamido)", "ωB97M-V": 107.1, "PBE0-D3(BJ)": 114.6, "r²SCAN-D4": 131.3, "ωB97M(2)": 118.6, "CCSD(T)": 113.2}, {"member": "GaH2(NMe2) (X = NMe2, dimethylamido)", "ωB97M-V": 110.3, "PBE0-D3(BJ)": 118.5, "r²SCAN-D4": 136.3, "ωB97M(2)": 122.3, "CCSD(T)": 116.8}, {"member": "GaH2(NEtMe) (X = NEtMe, ethylmethylamido)", "ωB97M-V": 107.0, "PBE0-D3(BJ)": 115.1, "r²SCAN-D4": 132.3, "ωB97M(2)": 119.3, "CCSD(T)": 114.4}, {"member": "GaH2(NEt2) (X = NEt2, diethylamido)", "ωB97M-V": 103.5, "PBE0-D3(BJ)": 111.6, "r²SCAN-D4": 128.1, "ωB97M(2)": 116.0, "CCSD(T)": 111.7}, {"member": "GaH2(NiPr2) (X = NiPr2, diisopropylamido)", "ωB97M-V": 100.7, "PBE0-D3(BJ)": 108.1, "r²SCAN-D4": 124.4, "ωB97M(2)": 113.1, "CCSD(T)": 108.7}, {"member": "GaH2(hmds) (X = hmds, bis(trimethylsilyl)amido)", "ωB97M-V": 107.2, "PBE0-D3(BJ)": 114.3, "r²SCAN-D4": 127.9, "ωB97M(2)": 118.7, "CCSD(T)": 114.5}, {"member": "GaH2(OH) (X = OH, hydroxo)", "ωB97M-V": 120.5, "PBE0-D3(BJ)": 125.8, "r²SCAN-D4": 145.6, "ωB97M(2)": 130.7, "CCSD(T)": 121.3}, {"member": "GaH2(OMe) (X = OMe, methoxo)", "ωB97M-V": 121.1, "PBE0-D3(BJ)": 126.7, "r²SCAN-D4": 147.0, "ωB97M(2)": 131.9, "CCSD(T)": 123.5}, {"member": "GaH2(OEt) (X = OEt, ethoxo)", "ωB97M-V": 121.7, "PBE0-D3(BJ)": 127.4, "r²SCAN-D4": 147.7, "ωB97M(2)": 132.9, "CCSD(T)": 125.1}, {"member": "GaH2(OiPr) (X = OiPr, isopropoxo)", "ωB97M-V": 122.2, "PBE0-D3(BJ)": 127.8, "r²SCAN-D4": 147.9, "ωB97M(2)": 134.2, "CCSD(T)": 126.5}, {"member": "GaH2(OtBu) (X = OtBu, tert-butoxo)", "ωB97M-V": 119.5, "PBE0-D3(BJ)": 124.7, "r²SCAN-D4": 144.1, "ωB97M(2)": 130.9, "CCSD(T)": 123.7}, {"member": "GaH2(OSiMe3) (X = OSiMe3, trimethylsiloxo)", "ωB97M-V": 134.2, "PBE0-D3(BJ)": 139.5, "r²SCAN-D4": 157.6, "ωB97M(2)": 145.2, "CCSD(T)": 138.4}, {"member": "GaH2(SH) (X = SH, sulfanyl)", "ωB97M-V": 150.4, "PBE0-D3(BJ)": 163.0, "r²SCAN-D4": 176.4, "ωB97M(2)": 158.8, "CCSD(T)": 150.8}, {"member": "GaH2(SMe) (X = SMe, methanethiolato)", "ωB97M-V": 146.5, "PBE0-D3(BJ)": 159.6, "r²SCAN-D4": 173.6, "ωB97M(2)": 155.4, "CCSD(T)": 148.4}], "agreement": {"margin": 4.0, "all methods": {"on_each_member's_sign": {"agree": 33, "disagree": 0}, "on_each_pair's_order": {"agree": 477, "disagree": 1, "too_close_to_tell": 50}}, "PBE0-D3(BJ) against ωB97M-V": {"on_each_member's_sign": {"agree": 33, "disagree": 0}, "on_each_pair's_order": {"agree": 482, "disagree": 0, "too_close_to_tell": 46}, "mean_difference": 8.42, "mean_absolute_difference_as_percent_of_the_mean_size": 8.5, "mean_absolute_difference_in_changes_between_members_as_percent_of_their_mean_size": 6.4}, "r²SCAN-D4 against ωB97M-V": {"on_each_member's_sign": {"agree": 33, "disagree": 0}, "on_each_pair's_order": {"agree": 482, "disagree": 0, "too_close_to_tell": 46}, "mean_difference": 22.5, "mean_absolute_difference_as_percent_of_the_mean_size": 22.6, "mean_absolute_difference_in_changes_between_members_as_percent_of_their_mean_size": 6.7}, "ωB97M(2) against ωB97M-V": {"on_each_member's_sign": {"agree": 33, "disagree": 0}, "on_each_pair's_order": {"agree": 481, "disagree": 0, "too_close_to_tell": 47}, "mean_difference": 8.9, "mean_absolute_difference_as_percent_of_the_mean_size": 8.9, "mean_absolute_difference_in_changes_between_members_as_percent_of_their_mean_size": 5.6}, "CCSD(T) against ωB97M-V": {"on_each_member's_sign": {"agree": 33, "disagree": 0}, "on_each_pair's_order": {"agree": 478, "disagree": 0, "too_close_to_tell": 50}, "mean_difference": 1.86, "mean_absolute_difference_as_percent_of_the_mean_size": 3.2, "mean_absolute_difference_in_changes_between_members_as_percent_of_their_mean_size": 7.8}}}, {"quantity": "the saddle point's enthalpy over the separate reactants at 298 K, in kJ/mol", "methods_and_checks": ["Single points, in Gaussian bases, on PBE0-D3(BJ) structures, with shared vibrational and spin–orbit terms. CCSD(T) is in a triple-zeta basis, with MP2's correction to quadruple zeta. A member may never have been made. The check that follows covers only the members that are marked as within it. A check on 9 measured activation energies (of β-hydride elimination from alkyls of B, Al and Ga, and of the decay of SiH4, Si2H6 and GeH4) missed its marks, as only 5 gave a saddle in PBE0. With ωB97M-V added for such saddles, 9 of the same cases give one, and ωB97M-V is off by a mean of 10 kJ/mol (6.3%), and most on Si2H6, whose saddle lies under its products. Its changes between like molecules are 83% off, and too few are clear for a verdict."], "members": [{"member": "GaH3 (X = H)", "ωB97M-V": 239.9, "PBE0-D3(BJ)": 225.8, "r²SCAN-D4": 217.4, "ωB97M(2)": 248.2, "CCSD(T)": 229.8}, {"member": "GaH2Me (X = Me)", "ωB97M-V": 271.4, "PBE0-D3(BJ)": 255.9, "r²SCAN-D4": 245.3, "ωB97M(2)": 276.1, "CCSD(T)": 260.6}, {"member": "GaH2Et (X = Et)", "ωB97M-V": 237.7, "PBE0-D3(BJ)": 217.1, "r²SCAN-D4": 200.3, "ωB97M(2)": 237.5, "CCSD(T)": 221.4}, {"member": "GaH2(nPr) (X = nPr, propyl)", "ωB97M-V": 236.7, "PBE0-D3(BJ)": 215.3, "r²SCAN-D4": 197.9, "ωB97M(2)": 235.0, "CCSD(T)": 219.6}, {"member": "GaH2(iPr) (X = iPr, isopropyl)", "ωB97M-V": 231.4, "PBE0-D3(BJ)": 208.1, "r²SCAN-D4": 190.1, "ωB97M(2)": 229.2, "CCSD(T)": 212.8}, {"member": "GaH2(iBu) (X = iBu, isobutyl)", "ωB97M-V": 269.0, "PBE0-D3(BJ)": 253.0, "r²SCAN-D4": 239.6, "ωB97M(2)": 270.7, "CCSD(T)": 254.1}, {"member": "GaH2(tBu) (X = tBu, tert-butyl)", "note": "PBE0-D3(BJ) gave no saddle here that could be followed down to both sides, so for this barrier the structures and vibrations of the saddle and the reactants are ωB97M-V's.", "ωB97M-V": 234.6, "PBE0-D3(BJ)": 211.9, "r²SCAN-D4": 195.5, "ωB97M(2)": 232.4, "CCSD(T)": 216.4}, {"member": "GaH2(CF3) (X = CF3, trifluoromethyl)", "ωB97M-V": 255.8, "PBE0-D3(BJ)": 237.1, "r²SCAN-D4": 223.1, "ωB97M(2)": 261.3, "CCSD(T)": 240.1}, {"member": "GaH2(vinyl) (X = vinyl, vinyl)", "ωB97M-V": 260.0, "PBE0-D3(BJ)": 245.4, "r²SCAN-D4": 235.0, "ωB97M(2)": 264.5, "CCSD(T)": 253.3}, {"member": "GaH2Ph (X = Ph)", "ωB97M-V": 272.2, "PBE0-D3(BJ)": 254.6, "r²SCAN-D4": 243.5, "ωB97M(2)": 275.7, "CCSD(T)": 263.0}, {"member": "GaH2(SiH3) (X = SiH3, silyl)", "ωB97M-V": 153.3, "PBE0-D3(BJ)": 146.2, "r²SCAN-D4": 141.8, "ωB97M(2)": 159.2, "CCSD(T)": 150.7}, {"member": "GaH2(SiMe3) (X = SiMe3, trimethylsilyl)", "ωB97M-V": 135.6, "PBE0-D3(BJ)": 131.4, "r²SCAN-D4": 126.3, "ωB97M(2)": 140.8, "CCSD(T)": 133.4}, {"member": "GaH2F (X = F)", "ωB97M-V": 230.4, "PBE0-D3(BJ)": 221.0, "r²SCAN-D4": 216.6, "ωB97M(2)": 237.3, "CCSD(T)": 234.4}, {"member": "GaH2Cl (X = Cl)", "ωB97M-V": 225.3, "PBE0-D3(BJ)": 208.4, "r²SCAN-D4": 203.7, "ωB97M(2)": 233.0, "CCSD(T)": 222.5}, {"member": "GaH2Br (X = Br)", "ωB97M-V": 215.7, "PBE0-D3(BJ)": 196.7, "r²SCAN-D4": 192.0, "ωB97M(2)": 222.7, "CCSD(T)": 210.1}, {"member": "GaH2I (X = I)", "ωB97M-V": 202.9, "PBE0-D3(BJ)": 182.1, "r²SCAN-D4": 177.1, "ωB97M(2)": 208.7, "CCSD(T)": 192.4}, {"member": "GaH2(NCO) (X = NCO, isocyanato)", "ωB97M-V": 249.9, "PBE0-D3(BJ)": 233.3, "r²SCAN-D4": 226.1, "ωB97M(2)": 256.2, "CCSD(T)": 248.8}, {"member": "GaH2(NH2) (X = NH2, amido)", "ωB97M-V": 264.2, "PBE0-D3(BJ)": 250.2, "r²SCAN-D4": 243.4, "ωB97M(2)": 269.3, "CCSD(T)": 257.9}, {"member": "GaH2(NHMe) (X = NHMe, methylamido)", "ωB97M-V": 260.9, "PBE0-D3(BJ)": 246.5, "r²SCAN-D4": 238.3, "ωB97M(2)": 264.1, "CCSD(T)": 251.6}, {"member": "GaH2(NHtBu) (X = NHtBu, tert-butylamido)", "ωB97M-V": 250.7, "PBE0-D3(BJ)": 235.6, "r²SCAN-D4": 227.5, "ωB97M(2)": 252.0, "CCSD(T)": 240.5}, {"member": "GaH2(NMe2) (X = NMe2, dimethylamido)", "ωB97M-V": 253.2, "PBE0-D3(BJ)": 237.7, "r²SCAN-D4": 228.2, "ωB97M(2)": 254.6, "CCSD(T)": 241.5}, {"member": "GaH2(NEtMe) (X = NEtMe, ethylmethylamido)", "ωB97M-V": 252.8, "PBE0-D3(BJ)": 237.3, "r²SCAN-D4": 227.9, "ωB97M(2)": 253.7, "CCSD(T)": 241.1}, {"member": "GaH2(NEt2) (X = NEt2, diethylamido)", "ωB97M-V": 247.8, "PBE0-D3(BJ)": 232.2, "r²SCAN-D4": 223.0, "ωB97M(2)": 248.8, "CCSD(T)": 237.1}, {"member": "GaH2(NiPr2) (X = NiPr2, diisopropylamido)", "ωB97M-V": 246.8, "PBE0-D3(BJ)": 231.1, "r²SCAN-D4": 220.8, "ωB97M(2)": 245.5, "CCSD(T)": 232.7}, {"member": "GaH2(hmds) (X = hmds, bis(trimethylsilyl)amido)", "ωB97M-V": 244.0, "PBE0-D3(BJ)": 228.7, "r²SCAN-D4": 219.2, "ωB97M(2)": 246.5, "CCSD(T)": 239.1}, {"member": "GaH2(OH) (X = OH, hydroxo)", "ωB97M-V": 242.5, "PBE0-D3(BJ)": 231.6, "r²SCAN-D4": 226.7, "ωB97M(2)": 249.3, "CCSD(T)": 244.0}, {"member": "GaH2(OMe) (X = OMe, methoxo)", "ωB97M-V": 234.4, "PBE0-D3(BJ)": 222.4, "r²SCAN-D4": 216.8, "ωB97M(2)": 239.4, "CCSD(T)": 233.5}, {"member": "GaH2(OEt) (X = OEt, ethoxo)", "ωB97M-V": 234.9, "PBE0-D3(BJ)": 222.8, "r²SCAN-D4": 217.4, "ωB97M(2)": 239.4, "CCSD(T)": 233.6}, {"member": "GaH2(OiPr) (X = OiPr, isopropoxo)", "ωB97M-V": 235.2, "PBE0-D3(BJ)": 223.2, "r²SCAN-D4": 217.7, "ωB97M(2)": 239.4, "CCSD(T)": 233.6}, {"member": "GaH2(OtBu) (X = OtBu, tert-butoxo)", "ωB97M-V": 231.7, "PBE0-D3(BJ)": 219.7, "r²SCAN-D4": 213.1, "ωB97M(2)": 234.7, "CCSD(T)": 229.0}, {"member": "GaH2(OSiMe3) (X = OSiMe3, trimethylsiloxo)", "ωB97M-V": 238.9, "PBE0-D3(BJ)": 227.1, "r²SCAN-D4": 221.8, "ωB97M(2)": 243.3, "CCSD(T)": 238.8}, {"member": "GaH2(SH) (X = SH, sulfanyl)", "ωB97M-V": 239.2, "PBE0-D3(BJ)": 220.2, "r²SCAN-D4": 213.3, "ωB97M(2)": 245.1, "CCSD(T)": 229.7}, {"member": "GaH2(SMe) (X = SMe, methanethiolato)", "ωB97M-V": 227.3, "PBE0-D3(BJ)": 209.3, "r²SCAN-D4": 202.6, "ωB97M(2)": 231.6, "CCSD(T)": 220.0}], "agreement": {"margin": 4.0, "all methods": {"on_each_member's_sign": {"agree": 33, "disagree": 0}, "on_each_pair's_order": {"agree": 383, "disagree": 24, "too_close_to_tell": 121}}, "PBE0-D3(BJ) against ωB97M-V": {"on_each_member's_sign": {"agree": 33, "disagree": 0}, "on_each_pair's_order": {"agree": 435, "disagree": 3, "too_close_to_tell": 90}, "mean_difference": -15.4, "mean_absolute_difference_as_percent_of_the_mean_size": 6.5, "mean_absolute_difference_in_changes_between_members_as_percent_of_their_mean_size": 17.3}, "r²SCAN-D4 against ωB97M-V": {"on_each_member's_sign": {"agree": 33, "disagree": 0}, "on_each_pair's_order": {"agree": 409, "disagree": 14, "too_close_to_tell": 105}, "mean_difference": -24.2, "mean_absolute_difference_as_percent_of_the_mean_size": 10.2, "mean_absolute_difference_in_changes_between_members_as_percent_of_their_mean_size": 30.5}, "ωB97M(2) against ωB97M-V": {"on_each_member's_sign": {"agree": 33, "disagree": 0}, "on_each_pair's_order": {"agree": 432, "disagree": 1, "too_close_to_tell": 95}, "mean_difference": 3.6, "mean_absolute_difference_as_percent_of_the_mean_size": 1.7, "mean_absolute_difference_in_changes_between_members_as_percent_of_their_mean_size": 12.1}, "CCSD(T) against ωB97M-V": {"on_each_member's_sign": {"agree": 33, "disagree": 0}, "on_each_pair's_order": {"agree": 401, "disagree": 14, "too_close_to_tell": 113}, "mean_difference": -7.85, "mean_absolute_difference_as_percent_of_the_mean_size": 3.5, "mean_absolute_difference_in_changes_between_members_as_percent_of_their_mean_size": 25.8}}}]}